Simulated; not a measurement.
{"series": "Ions by the loss of L from SnCl2L (L neutral), in the gas", "what_changes": "the ligand L", "about": "These values are gathered from the members' own records, and the series may have further members that aren't given here. A pair of members is compared in the methods that have both. The methods disagree on it if two put it in opposite orders, each by more than any stated margin, and it's otherwise too close to tell if one is within that margin. Signs are counted likewise. A percentage is null where the mean size is within the margin. Agreement between methods doesn't show that they're right.", "quantities": [{"quantity": "the threshold at 0 K of dissociative ionisation, in eV", "methods_and_checks": ["A threshold is the least energy that an electron has to bring for the parts at rest, with no barrier or resonance calculated, and a negative one means that the step gives out energy. Single points in PySCF, in a triple-zeta basis with diffuse functions (quadruple zeta for CCSD(T)), on ωB97X-D3(BJ) structures, with a shared spin–orbit shift and, unless the value is vertical, zero-point energy. A member may never have been made. Each ion has the lowest form that any start reached. Other isomers weren't searched for, and may lie lower. The check that follows covers only the members that are marked as within it. On 16 measured thresholds of dissociative ionisation (of halomethanes, three hydrides and three carbonyls), ωB97M-V is off by a mean of 0.25 eV (2.1%), which passes the limit of 3% that was set beforehand, as do its trends."], "members": [{"member": "e⁻ + SnCl2(C2H4) → SnCl2⁺ + C2H4 + 2 e⁻ (L = C2H4, ethylene)", "ωB97M-V": 10.28, "PBE0-D3(BJ)": 10.23, "r²SCAN-D4": 10.18, "B2GP-PLYP-D3(BJ)": 10.34, "CCSD(T)": 10.31}, {"member": "e⁻ + SnCl2(CO) → SnCl2⁺ + CO + 2 e⁻ (L = CO, carbonyl)", "ωB97M-V": 10.11, "PBE0-D3(BJ)": 10.05, "r²SCAN-D4": 10.02, "B2GP-PLYP-D3(BJ)": 10.17, "CCSD(T)": 10.16}, {"member": "e⁻ + SnCl2(PMe3) → SnCl2⁺ + PMe3 + 2 e⁻ (L = PMe3, trimethylphosphine)", "ωB97M-V": 11.01, "PBE0-D3(BJ)": 11.06, "r²SCAN-D4": 10.99, "B2GP-PLYP-D3(BJ)": 11.17, "CCSD(T)": 11.08}, {"member": "e⁻ + SnCl2(AsH3) → SnCl2⁺ + AsH3 + 2 e⁻ (L = AsH3, arsine)", "ωB97M-V": 10.25, "PBE0-D3(BJ)": 10.24, "r²SCAN-D4": 10.18, "B2GP-PLYP-D3(BJ)": 10.39, "CCSD(T)": 10.31}, {"member": "e⁻ + SnCl2(NH3) → SnCl2⁺ + NH3 + 2 e⁻ (L = NH3, ammine)", "ωB97M-V": 10.85, "PBE0-D3(BJ)": 10.77, "r²SCAN-D4": 10.75, "B2GP-PLYP-D3(BJ)": 10.87, "CCSD(T)": 10.9}, {"member": "e⁻ + SnCl2(NHMe2) → SnCl2⁺ + HNMe2 + 2 e⁻ (L = NHMe2, dimethylamine)", "ωB97M-V": 11.1, "PBE0-D3(BJ)": 11.01, "r²SCAN-D4": 11.0, "B2GP-PLYP-D3(BJ)": 11.17, "CCSD(T)": 11.21}, {"member": "e⁻ + SnCl2(NMe3) → SnCl2⁺ + NMe3 + 2 e⁻ (L = NMe3, trimethylamine)", "ωB97M-V": 11.1, "PBE0-D3(BJ)": 10.99, "r²SCAN-D4": 10.98, "B2GP-PLYP-D3(BJ)": 11.21, "CCSD(T)": 11.23}, {"member": "e⁻ + SnCl2(py) → SnCl2⁺ + pyridine + 2 e⁻ (L = py, pyridine)", "ωB97M-V": 10.95, "PBE0-D3(BJ)": 10.86, "r²SCAN-D4": 10.86, "B2GP-PLYP-D3(BJ)": 11.05}, {"member": "e⁻ + SnCl2(NCMe) → SnCl2⁺ + MeCN + 2 e⁻ (L = NCMe, acetonitrile)", "ωB97M-V": 10.57, "PBE0-D3(BJ)": 10.46, "r²SCAN-D4": 10.45, "B2GP-PLYP-D3(BJ)": 10.6, "CCSD(T)": 10.59}, {"member": "e⁻ + SnCl2(OH2) → SnCl2⁺ + H2O + 2 e⁻ (L = OH2, aqua)", "ωB97M-V": 10.6, "PBE0-D3(BJ)": 10.48, "r²SCAN-D4": 10.5, "B2GP-PLYP-D3(BJ)": 10.59, "CCSD(T)": 10.62}, {"member": "e⁻ + SnCl2(OMe2) → SnCl2⁺ + Me2O + 2 e⁻ (L = OMe2, dimethyl ether)", "ωB97M-V": 10.7, "PBE0-D3(BJ)": 10.55, "r²SCAN-D4": 10.56, "B2GP-PLYP-D3(BJ)": 10.75, "CCSD(T)": 10.78}, {"member": "e⁻ + SnCl2(thf) → SnCl2⁺ + THF + 2 e⁻ (L = thf, tetrahydrofuran)", "ωB97M-V": 10.84, "PBE0-D3(BJ)": 10.68, "r²SCAN-D4": 10.7, "B2GP-PLYP-D3(BJ)": 10.9}, {"member": "e⁻ + SnCl2(SMe2) → SnCl2⁺ + Me2S + 2 e⁻ (L = SMe2, dimethyl sulfide)", "ωB97M-V": 10.79, "PBE0-D3(BJ)": 10.76, "r²SCAN-D4": 10.73, "B2GP-PLYP-D3(BJ)": 10.89, "CCSD(T)": 10.84}], "agreement": {"margin": 0.05, "all methods": {"on_each_member's_sign": {"agree": 13, "disagree": 0}, "on_each_pair's_order": {"agree": 70, "disagree": 1, "too_close_to_tell": 7}}, "PBE0-D3(BJ) against ωB97M-V": {"on_each_member's_sign": {"agree": 13, "disagree": 0}, "on_each_pair's_order": {"agree": 70, "disagree": 1, "too_close_to_tell": 7}, "mean_difference": -0.0777, "mean_absolute_difference_as_percent_of_the_mean_size": 0.8, "mean_absolute_difference_in_changes_between_members_as_percent_of_their_mean_size": 17.5}, "r²SCAN-D4 against ωB97M-V": {"on_each_member's_sign": {"agree": 13, "disagree": 0}, "on_each_pair's_order": {"agree": 70, "disagree": 0, "too_close_to_tell": 8}, "mean_difference": -0.0962, "mean_absolute_difference_as_percent_of_the_mean_size": 0.9, "mean_absolute_difference_in_changes_between_members_as_percent_of_their_mean_size": 9.6}, "B2GP-PLYP-D3(BJ) against ωB97M-V": {"on_each_member's_sign": {"agree": 13, "disagree": 0}, "on_each_pair's_order": {"agree": 70, "disagree": 0, "too_close_to_tell": 8}, "mean_difference": 0.0731, "mean_absolute_difference_as_percent_of_the_mean_size": 0.7, "mean_absolute_difference_in_changes_between_members_as_percent_of_their_mean_size": 14.6}, "CCSD(T) against ωB97M-V": {"on_each_member's_sign": {"agree": 11, "disagree": 0}, "on_each_pair's_order": {"agree": 52, "disagree": 0, "too_close_to_tell": 3}, "mean_difference": 0.0609, "mean_absolute_difference_as_percent_of_the_mean_size": 0.6, "mean_absolute_difference_in_changes_between_members_as_percent_of_their_mean_size": 9.8}}}, {"quantity": "the threshold at 0 K of dissociative attachment, with the electron on what remains, in eV", "methods_and_checks": ["A threshold is the least energy that an electron has to bring for the parts at rest, with no barrier or resonance calculated, and a negative one means that the step gives out energy. Single points in PySCF, in a triple-zeta basis with diffuse functions (quadruple zeta for CCSD(T)), on ωB97X-D3(BJ) structures, with a shared spin–orbit shift and, unless the value is vertical, zero-point energy. A member may never have been made. Each ion has the lowest form that any start reached. Other isomers weren't searched for, and may lie lower. Thresholds of attachment aren't checked against measurements."], "members": [{"member": "e⁻ + SnCl2(C2H4) → SnCl2⁻ + C2H4 (L = C2H4, ethylene)", "ωB97M-V": -1.26, "PBE0-D3(BJ)": -1.23, "r²SCAN-D4": -1.29, "B2GP-PLYP-D3(BJ)": -1.19, "CCSD(T)": -1.28}, {"member": "e⁻ + SnCl2(CO) → SnCl2⁻ + CO (L = CO, carbonyl)", "ωB97M-V": -1.42, "PBE0-D3(BJ)": -1.4, "r²SCAN-D4": -1.46, "B2GP-PLYP-D3(BJ)": -1.36, "CCSD(T)": -1.42}, {"member": "e⁻ + SnCl2(PMe3) → SnCl2⁻ + PMe3 (L = PMe3, trimethylphosphine)", "ωB97M-V": -0.52, "PBE0-D3(BJ)": -0.4, "r²SCAN-D4": -0.49, "B2GP-PLYP-D3(BJ)": -0.36, "CCSD(T)": -0.5}, {"member": "e⁻ + SnCl2(AsH3) → SnCl2⁻ + AsH3 (L = AsH3, arsine)", "ωB97M-V": -1.28, "PBE0-D3(BJ)": -1.22, "r²SCAN-D4": -1.3, "B2GP-PLYP-D3(BJ)": -1.14, "CCSD(T)": -1.28}, {"member": "e⁻ + SnCl2(NH3) → SnCl2⁻ + NH3 (L = NH3, ammine)", "ωB97M-V": -0.69, "PBE0-D3(BJ)": -0.69, "r²SCAN-D4": -0.72, "B2GP-PLYP-D3(BJ)": -0.67, "CCSD(T)": -0.69}, {"member": "e⁻ + SnCl2(NHMe2) → SnCl2⁻ + HNMe2 (L = NHMe2, dimethylamine)", "ωB97M-V": -0.44, "PBE0-D3(BJ)": -0.45, "r²SCAN-D4": -0.48, "B2GP-PLYP-D3(BJ)": -0.36, "CCSD(T)": -0.38}, {"member": "e⁻ + SnCl2(NMe3) → SnCl2⁻ + NMe3 (L = NMe3, trimethylamine)", "ωB97M-V": -0.44, "PBE0-D3(BJ)": -0.47, "r²SCAN-D4": -0.5, "B2GP-PLYP-D3(BJ)": -0.33, "CCSD(T)": -0.35}, {"member": "e⁻ + SnCl2(py) → SnCl2⁻ + pyridine (L = py, pyridine)", "ωB97M-V": -0.59, "PBE0-D3(BJ)": -0.6, "r²SCAN-D4": -0.62, "B2GP-PLYP-D3(BJ)": -0.49}, {"member": "e⁻ + SnCl2(NCMe) → SnCl2⁻ + MeCN (L = NCMe, acetonitrile)", "ωB97M-V": -0.97, "PBE0-D3(BJ)": -1.0, "r²SCAN-D4": -1.02, "B2GP-PLYP-D3(BJ)": -0.94, "CCSD(T)": -1.0}, {"member": "e⁻ + SnCl2(OH2) → SnCl2⁻ + H2O (L = OH2, aqua)", "ωB97M-V": -0.94, "PBE0-D3(BJ)": -0.97, "r²SCAN-D4": -0.97, "B2GP-PLYP-D3(BJ)": -0.94, "CCSD(T)": -0.97}, {"member": "e⁻ + SnCl2(OMe2) → SnCl2⁻ + Me2O (L = OMe2, dimethyl ether)", "ωB97M-V": -0.84, "PBE0-D3(BJ)": -0.91, "r²SCAN-D4": -0.91, "B2GP-PLYP-D3(BJ)": -0.78, "CCSD(T)": -0.8}, {"member": "e⁻ + SnCl2(thf) → SnCl2⁻ + THF (L = thf, tetrahydrofuran)", "ωB97M-V": -0.7, "PBE0-D3(BJ)": -0.78, "r²SCAN-D4": -0.78, "B2GP-PLYP-D3(BJ)": -0.63}, {"member": "e⁻ + SnCl2(SMe2) → SnCl2⁻ + Me2S (L = SMe2, dimethyl sulfide)", "ωB97M-V": -0.75, "PBE0-D3(BJ)": -0.69, "r²SCAN-D4": -0.75, "B2GP-PLYP-D3(BJ)": -0.64, "CCSD(T)": -0.75}], "agreement": {"margin": 0.05, "all methods": {"on_each_member's_sign": {"agree": 13, "disagree": 0}, "on_each_pair's_order": {"agree": 69, "disagree": 1, "too_close_to_tell": 8}}, "PBE0-D3(BJ) against ωB97M-V": {"on_each_member's_sign": {"agree": 13, "disagree": 0}, "on_each_pair's_order": {"agree": 70, "disagree": 1, "too_close_to_tell": 7}, "mean_difference": 0.00231, "mean_absolute_difference_as_percent_of_the_mean_size": 5.1, "mean_absolute_difference_in_changes_between_members_as_percent_of_their_mean_size": 16.9}, "r²SCAN-D4 against ωB97M-V": {"on_each_member's_sign": {"agree": 13, "disagree": 0}, "on_each_pair's_order": {"agree": 70, "disagree": 0, "too_close_to_tell": 8}, "mean_difference": -0.0346, "mean_absolute_difference_as_percent_of_the_mean_size": 4.7, "mean_absolute_difference_in_changes_between_members_as_percent_of_their_mean_size": 8.5}, "B2GP-PLYP-D3(BJ) against ωB97M-V": {"on_each_member's_sign": {"agree": 13, "disagree": 0}, "on_each_pair's_order": {"agree": 70, "disagree": 0, "too_close_to_tell": 8}, "mean_difference": 0.0777, "mean_absolute_difference_as_percent_of_the_mean_size": 9.3, "mean_absolute_difference_in_changes_between_members_as_percent_of_their_mean_size": 14.3}, "CCSD(T) against ωB97M-V": {"on_each_member's_sign": {"agree": 11, "disagree": 0}, "on_each_pair's_order": {"agree": 51, "disagree": 0, "too_close_to_tell": 4}, "mean_difference": 0.0118, "mean_absolute_difference_as_percent_of_the_mean_size": 3.0, "mean_absolute_difference_in_changes_between_members_as_percent_of_their_mean_size": 10.5}}}]}